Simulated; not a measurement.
{"formula": "Sr4CuIn3", "space_group": "Pmm2", "property": "orbital make-up of the electronic states", "method": {"name": "r²SCAN, with Löwdin's projections of the states", "program": "our DFT code", "known_error": "In our tests on 61 crystals, our DFT code and VASP agreed within 0.05 eV on a centre and 1 point on a share nine times in ten, but another choice of orbitals often changes a share by 10 to 60% of itself, and typically moves a centre by 0.1 eV, or by 0.3 for an early metal's d and 0.7 for a metal's p."}, "notes": ["Our DFT code projects the states on free atoms' orbitals, made orthogonal by Löwdin's method, and our own script averages over energy, so counts and shares are approximate.", "A shell's centre is the mean energy of the middle 80% of its filled states, over all its element's atoms, and its marks are the means around their 10% and 90% points. Its count includes its share of the bonds, so a formally empty shell has one too.", "Energies are from the Fermi level, and states are counted down to −12 eV, or −17 for In 5s and In 5p. A shell may have gaps between its marks, so its centre is a mean and needn't be a level. Weight in a distant band can pull a mark far out, and the centre too.", "Densities of states are of both spins, and are converged to about 5%, except beside narrow peaks and in dips. Those at the Fermi level are averaged over about 0.1 eV, so beside a steep edge they take in its tail.", "The rest of the states lies in shells that aren't named, such as most elements' outer s, or in no orbital, as between the atoms. Most metals' empty p shells aren't projected on, so their neighbours' counts and shares take in part of that weight.", "The empty d shell of Sr is projected on for the shares, and not for the counts.", "The d shell of Sr is wide enough to take in part of the neighbours' states, so its weight at the Fermi level can be too high.", "These states are calculated without spin–orbit coupling, which would split In 5p."], "values": {"filled_shells": {"Cu 3d": {"electrons_per_atom": 9.8, "centre_eV": -2.77, "lower_mark_eV": -3.0, "upper_mark_eV": -2.5}, "In 5s": {"electrons_per_atom": 1.5, "centre_eV": -5.27, "lower_mark_eV": -6.7, "upper_mark_eV": -2.3}, "In 5p": {"electrons_per_atom": 3.0, "centre_eV": -1.34, "lower_mark_eV": -3.9, "upper_mark_eV": -0.3}}, "states_at_the_fermi_level_per_eV_per_atom": 0.58, "mean_states_per_eV_per_atom_in_ranges_from_the_fermi_level": {"−1.5 to 0 eV": 0.64, "−0.3 to 0 eV": 0.64, "0 to 0.3 eV": 0.66, "0 to 1.5 eV": 0.72}, "shares_at_the_fermi_level_percent": {"In 5p": 43, "Sr 4d": 40, "Cu 3d": 2, "In 5s": 1, "the rest": 14}, "states_at_the_fermi_level_per_eV_per_atom_of_its_element": {"Sr 4d": 0.47, "Cu 3d": 0.072, "In 5s": 0.021, "In 5p": 0.66}}, "structure": {"cell": {"a": 4.58, "b": 4.868, "c": 12.357}, "sites": [["Sr", "1a", 0, 0, 0], ["Sr", "1b", 0, 0.5, 0.2953], ["Sr", "1c", 0.5, 0, 0.5118], ["Sr", "1d", 0.5, 0.5, 0.788], ["Cu", "1a", 0, 0, 0.6892], ["In", "1b", 0, 0.5, 0.5938], ["In", "1c", 0.5, 0, 0.2208], ["In", "1d", 0.5, 0.5, 0.0727]], "relaxed_in": "r²SCAN", "starting_structure": "a calculated one from the Alexandria database"}, "ground_state": {"method": "r²SCAN", "program": "our DFT code", "energy_above_hull_meV_per_atom": 53, "magnetic_order": "none"}, "notes_on_the_results": {"notes": ["Within 1.5 eV of the Fermi level the density of states, per eV and atom and averaged over about 0.1 eV, is highest (0.84) at +0.95 eV. Within 1.5 eV of the Fermi level it is lowest (0.50) at −1.15 eV."]}, "run_times": {"this_property": ["Our DFT code, r²SCAN single point with density of states, 2 runs (8 atoms, 168 k-points, 1,176-point k-mesh for the density of states): 48 to 53 s each on 16 vCPUs (AMD EPYC).", "Of these, the runs added for the analysis of the shells (methods run: r²SCAN) used 14 vCPU-minutes.", "Of these, the runs added for the analysis of the Fermi level (methods run: r²SCAN) used 13 vCPU-minutes.", "A calculation may also rest on runs that weren't added for it."]}}